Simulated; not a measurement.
{"formula": "C6H10N4O8S2Zn", "space_group": "P-1", "property": "refractive index and optical absorption", "method": {"name": "r²SCAN+rVV10 by independent particles, moved to HSE06's gap, without excitons, local fields, phonons or spin–orbit coupling", "program": "dft", "known_error": "In our tests on 54 crystals with direct gaps over 1.2 eV, it missed the refractive index measured below the gap by 3% on average, while Abbe numbers were about a quarter too high, and absorption near the edge was often only half the measured."}, "notes": ["Local fields would lower the index and the absorption most for light polarised perpendicular to its chains.", "The onsets share the error of HSE06's gap. In our tests on 19 crystals other than halides to which it gave over 6 eV, HSE06 missed the measured gap, mostly an edge of absorption, by 0.65 eV on average, and was usually too narrow.", "Coordinates of k are in the reciprocal axes of the conventional cell.", "The remaining notes are on the crystal's structure and ground state.", "The gap in r²SCAN+rVV10 is typically 20 to 30% too narrow, by our tests."], "structure": {"cell": {"a": 7.04, "b": 7.286, "c": 7.344, "alpha": 61.26, "beta": 67.01, "gamma": 71.6}, "sites": [["Zn", "1a", 0, 0, 0], ["C", "2i", 0.1872, 0.8226, 0.6466], ["C", "2i", 0.2852, 0.8785, 0.4246], ["C", "2i", 0.3196, 0.085, 0.341], ["O", "2i", 0.0502, 0.3111, 0.8734], ["O", "2i", 0.194, 0.5762, 0.4044], ["O", "2i", 0.2922, 0.8866, 0.0702], ["O", "2i", 0.444, 0.3674, 0.7607], ["N", "2i", 0.1631, 0.9837, 0.6958], ["N", "2i", 0.2461, 0.1402, 0.5082], ["H", "2i", -0.0037, 0.3979, 0.7488], ["H", "2i", 0.1323, 0.6773, 0.7713], ["H", "2i", 0.198, 0.3256, 0.827], ["H", "2i", 0.2405, 0.2861, 0.4995], ["H", "2i", 0.3901, 0.1909, 0.1781], ["S", "2i", 0.338, 0.7318, 0.2756]], "relaxed_in": "r²SCAN+rVV10", "starting_structure": "a measured one from the Crystallography Open Database"}, "values": {"refractive_index_at_long_wavelengths": 1.68, "electronic_permittivity": 2.83, "refractive_index_at_589_nm": 1.7, "refractive_index_at_589_nm_by_polarisation": {"at 22° from a": 1.58, "at 58° from b": 1.75, "at 32° from b": 1.77}, "birefringence_at_long_wavelengths": 0.171, "birefringence_at_589_nm": 0.187, "abbe_number": 45, "onset_of_direct_absorption_at_1_per_μm_eV": 6.24, "onset_above_band_gap_eV": 0.05, "onset_of_direct_absorption_at_10_per_μm_eV": 6.3, "direct_absorption_at_589_nm_per_μm": 0, "efficiency_of_an_ideal_solar_cell_0.5_μm_thick_by_direct_absorption_percent": 0.0}, "ground_state": {"method": "r²SCAN+rVV10", "program": "dft", "energy_above_hull_meV_per_atom": 205, "magnetic_order": "none"}, "notes_on_the_results": {"notes": ["Every transition is moved up by 1.03 eV, which makes the least direct gap 6.22 eV, as in HSE06. The band gap in HSE06 is 6.19 eV, and without phonons nothing is absorbed between the two.", "The transition across r²SCAN+rVV10's least direct gap, at the zone-boundary point k = (0.5, 0.5, 0), is forbidden or nearly so: its Kane energy 2|p|²/m is under 0.01 eV. The first transition at that point whose mean Kane energy is 1 eV or more lies 0.38 eV higher. But absorption is strong just above that gap, so the transition across the least direct gap doesn't describe the edge.", "Some polarisation reaches 1 per μm at 6.22 eV, and at 6.43 eV all of them do, a spread of 0.21 eV. The first polarisation lies at 26° from c and the last at 25° from a, 84° apart.", "Up to 13 eV, the mean ε₂, smoothed, has peaks of 2.9 at 6.6 eV, 3.3 at 7.0 eV, 3.1 at 7.4 eV and 2.8 at 11.9 eV."]}, "run_times": {"this_property": ["HSE06 single point with band energies (31 atoms, 3×3×3 k-mesh, bands at 10 k-points): 30 s on 16 vCPUs (AMD EPYC).", "r²SCAN+rVV10 single point with independent-particle optics, 2 runs (31 atoms, 4×4×4 k-mesh): 21 s (1 k-point for the optics, 51 empty bands) and 3.8 min (74 empty bands) on 16 vCPUs (AMD EPYC).", "Together these used 75 vCPU-minutes."]}}